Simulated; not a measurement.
{"formula": "Ta5RuRh4", "space_group": "P4/mmm", "property": "Mössbauer parameters", "of": {"nucleus": "99Ru"}, "method": {"name": "r²SCAN", "program": "dft", "known_error": "In our tests its isomer shifts missed 11 measured ones by 0.06 mm/s on average, of a range of 1.9."}, "notes": ["The parameters are for atoms at rest. Velocities are for the γ ray of 89.4 keV. The coupling is eQVzz, for the excited level's tabulated quadrupole moment Q of +231 mb (Stone, IAEA, INDC(NDS)-0833, 2021).", "The isomer shift is against Ru metal, from the density at the nucleus by a straight line that is fitted to the measured shifts of 11 sites. Four of those are complex ions, which we calculated in salts of our own choice. We haven't compared this nucleus's calculated couplings with measured ones.", "Spin–orbit coupling is left out, which can move the gradients at and beside Ta. In our tests it moved some heavy elements' by next to nothing, and Bi's in Bi₂Se₃ by over half."], "structure": {"cell": {"a": 2.894, "c": 18.708}, "sites": [["Ta", "1a", 0, 0, 0], ["Ta", "2g", 0, 0, 0.2018], ["Ta", "2g", 0, 0, 0.4042], ["Ru", "1d", 0.5, 0.5, 0.5], ["Rh", "2h", 0.5, 0.5, 0.1011], ["Rh", "2h", 0.5, 0.5, 0.3033]], "relaxed_in": "r²SCAN", "starting_structure": "a calculated one from the Alexandria database"}, "values": {"sites": {"Ru": {"isomer_shift_mm_per_s": 0.1, "quadrupole_coupling_mm_per_s": 0.52, "Vzz_1e21_V_per_m2": 6.72, "asymmetry": 0, "Vzz_axis": "along c"}}}, "ground_state": {"method": "r²SCAN", "program": "dft", "energy_above_hull_meV_per_atom": 58, "magnetic_order": "none"}, "notes_on_the_results": {"notes": ["By Löwdin's projections, Ru's d orbitals hold 7.32 electrons, and dxy + dx²−y² − (dxz + dyz)/2 − dz² is +0.05, with z along the axis of Vzz. These counts move charge from anions to cations, so they compare only between sites with like neighbours, and to about 0.03 electron. A positive imbalance makes Vzz more positive, but uneven p orbitals, which aren't counted, often outweigh it."]}, "run_times": {"this_property": ["r²SCAN single point with electric field gradients, 2 runs (10 atoms): 16 s (1,296 k-points) and 17 s (2,352 k-points) on 16 vCPUs (AMD EPYC).", "r²SCAN single point (10 atoms, 576 k-points): 31 s on 4 vCPUs (AMD EPYC).", "Together these used 11 vCPU-minutes."]}}